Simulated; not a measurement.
{"formula": "Rb2GaSb2", "space_group": "Pnma", "property": "electric field gradients and quadrupole couplings", "method": {"name": "r²SCAN+rVV10", "program": "dft", "known_error": "In our tests on 74 crystals, 83 quadrupole couplings of various elements lay typically 10% from the measured ones, and within 25% four times in five, though small ones can be far off."}, "notes": ["The gradients are for atoms at rest. Vzz is the tensor's principal value of largest size. A coupling is the size of eQVzz/h, for the isotope's tabulated quadrupole moment Q (Stone, IAEA, INDC(NDS)-0833, 2021). A site's number counts its element's sites in the structure's order.", "Spin–orbit coupling is left out, which can move the gradients at and beside Sb. In our tests it moved some heavy elements' by next to nothing, and Bi's in Bi₂Se₃ by over half.", "The remaining notes are on the crystal's structure and ground state.", "Without spin–orbit coupling, a narrow gap in r²SCAN+rVV10 of a compound of Sb, Te, Hg or Tl can be too wide as well as too narrow."], "caution": "Some of these results are doubtful; see the notes after them.", "values": {"sites": {"Rb1": {"Vzz_1e21_V_per_m2": 2.2, "asymmetry": 0.71, "isotope": "87Rb", "quadrupole_coupling_size_MHz": 7.09, "highest_NQR_line_MHz": 3.83}, "Rb2": {"Vzz_1e21_V_per_m2": 2.94, "asymmetry": 0.64, "isotope": "87Rb", "quadrupole_coupling_size_MHz": 9.48, "highest_NQR_line_MHz": 5.05}, "Ga1": {"Vzz_1e21_V_per_m2": 13.7, "asymmetry": 0.06, "isotope": "69Ga", "quadrupole_coupling_size_MHz": 56.8, "highest_NQR_line_MHz": 28.4}, "Ga2": {"Vzz_1e21_V_per_m2": 12.7, "asymmetry": 0.12, "isotope": "69Ga", "quadrupole_coupling_size_MHz": 52.7, "highest_NQR_line_MHz": 26.4}, "Sb1": {"Vzz_1e21_V_per_m2": 13.5, "asymmetry": 0.97, "isotope": "121Sb", "quadrupole_coupling_size_MHz": 177, "highest_NQR_line_MHz": 47.1}, "Sb2": {"Vzz_1e21_V_per_m2": 31.4, "asymmetry": 0.65, "Vzz_axis": "at 62° to its shortest bond (to Ga)", "isotope": "121Sb", "quadrupole_coupling_size_MHz": 412, "highest_NQR_line_MHz": 115}, "Sb3": {"Vzz_1e21_V_per_m2": 29.3, "asymmetry": 0.76, "Vzz_axis": "at 64° to its shortest bond (to Ga)", "isotope": "121Sb", "quadrupole_coupling_size_MHz": 385, "highest_NQR_line_MHz": 106}, "Sb4": {"Vzz_1e21_V_per_m2": 17.3, "asymmetry": 0.66, "Vzz_axis": "at 35° to its shortest bond (to Ga)", "isotope": "121Sb", "quadrupole_coupling_size_MHz": 227, "highest_NQR_line_MHz": 63.6}}}, "structure": {"cell": {"a": 15.417, "b": 10.709, "c": 9.229}, "sites": [["Rb", "8d", 0.0192, 0.0337, 0.2205], ["Rb", "8d", 0.2278, 0.5345, 0.6102], ["Ga", "4c", 0.0921, 0.25, 0.6037], ["Ga", "4c", 0.3182, 0.25, 0.7797], ["Sb", "4c", 0.1537, 0.25, 0.8623], ["Sb", "4c", 0.1936, 0.25, 0.3833], ["Sb", "4c", 0.3619, 0.25, 0.5087], ["Sb", "4c", 0.434, 0.25, 0.986]], "relaxed_in": "r²SCAN+rVV10", "starting_structure": "a measured one from the Crystallography Open Database"}, "ground_state": {"method": "r²SCAN+rVV10", "program": "dft", "energy_above_hull_meV_per_atom": 0, "magnetic_order": "none"}, "notes_on_the_results": {"notes": ["By Löwdin's projections, Sb2's p orbital along the axis of Vzz holds 1.00 electrons, and the two across it 1.44 each on average; Sb3's p orbital along the axis of Vzz holds 0.97 electrons, and the two across it 1.41 each on average; Sb4's p orbital along the axis of Vzz holds 1.07 electrons, and the two across it 1.44 each on average. These counts move charge from anions to cations, so they compare only between sites with like neighbours, and to about 0.03 electron. In our tests such counts followed large changes of a gradient, but not always those of about 10%.", "Where the asymmetry is near 1, Vzz's sign and axis say little."]}, "run_times": {"this_property": ["r²SCAN+rVV10 single point with electric field gradients (40 atoms, 36 k-points): 60 s on 16 vCPUs (AMD EPYC).", "r²SCAN+rVV10 single point (40 atoms, 36 k-points): 71 s on 16 vCPUs (AMD EPYC).", "Together these used 35 vCPU-minutes."]}}